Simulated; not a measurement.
{"title": "Co-reactant's ligand exchange, on hydroxylated anatase TiO₂(001), with 4.7 terminal OH per nm²: first TiBr₄ binds at O–H and loses Br as HBr; and in this step H₂O replaces the grafted group's Br with OH, releasing HBr", "sort": "co-reactant's ligand exchange", "process": "Steps of this sort occur in a co-reactant's half-cycle of atomic layer deposition. These molecules and this surface are one of many combinations that were calculated for comparison, and need not be a working process.", "equation": "O–TiBr₃* + H₂O → O–TiBr₂(OH)* + HBr", "notation": "A star marks what is bound to the surface. The atoms before a grafted atom count the surface's hydrogens that its ligands have taken, and it may be bonded to more.", "surface": "hydroxylated anatase TiO₂(001), with 4.7 terminal OH per nm², carrying the product of O–H* + TiBr₄ → O–TiBr₃* + HBr. Its Ti atom is bonded to one O and one OH of the face's own", "molecules": ["TiBr₄, titanium tetrabromide", "H₂O, water", "HBr, hydrogen bromide"], "series": [{"series": "on several surfaces: first TiBr₄ binds at X–H and loses Br as HBr; and in this step H₂O replaces the grafted group's Br with OH, releasing HBr", "what_changes": "the surface", "here": "hydroxylated anatase TiO₂(001), with 4.7 terminal OH per nm²"}, {"series": "on hydroxylated anatase TiO₂(001), with 4.7 terminal OH per nm²: first TiL₄ binds at O–H and loses L as HL; and in this step H₂O replaces the grafted group's L with OH, releasing HL", "what_changes": "the ligand L", "here": "Br"}], "method": {"slab": "The slab was cut from the bulk crystal, with 4 trilayers, of which the lowest 2 are held. Split water has opened every third row of its Ti–O–Ti bridges, at places that were sought with the learned potential PET-MAD and ranked in r²SCAN+rVV10. Its back has the same ending, which is held too. The cell has r²SCAN+rVV10's own lattice constants. The spacing of the opened rows is this cell's, and the slab leaves out the real clean face's reconstruction. One OH in six gives no hydrogen bond. For this record DFT relaxed all but the 63 held atoms of the slab's 129 (Ti₃₇H₁₁O₇₈Br₃), in a periodic cell of 11.33 by 11.33 Å at 90° (1.28 nm²) that is 30 Å high.", "dft": "Plane-wave PAW DFT in our DFT code, with a cutoff of 540 eV (around which the plane waves fade out), a 2×2 mesh of k-points shifted from Γ by 0.5 and 0.5 of a step, Gaussian smearing of 0.01 eV and a dipole correction. Each gas is one molecule in a box, at the same cutoff. Structures were converged on r²SCAN+rVV10's own forces, to 0.03 eV/Å unless a doubt says otherwise, by our optimiser, in which a learned potential only chooses the next point. Each energy is then a single point with a search for lower electronic states, magnetic ones included. The values in HSE06-D3(BJ), rev-vdW-DF2, RPBE and ωB97M-V are such single points on r²SCAN+rVV10's structures, and not those methods' own minima or saddles. RPBE has no dispersion term, so can put a state that dispersion binds, as it does a large adsorbed molecule, far too high.", "search": "Paths were searched with the potential PET-MAD (PET-MAD-S 1.6, learned from r²SCAN without spin), with D3(BJ) added. From 11 choices of reacting atoms it relaxed 272 poses with the bonds half made, tried to climb from 40 of them to saddles, and drove the bonds from 20 other starts, and found 19 paths, repeats included. The choices were of these sorts: at the grafted Ti, with the molecule's hydrogen going straight to the Br; at the grafted Ti, with the molecule's proton passed on by an OH bonded to one Ti; at the grafted Ti, with the molecule's proton passed on by an OH bonded to two Ti. A second learned potential made 179 further searches for saddles and relaxed 200 poses of the adsorbed gas. 6 of the lowest paths were then tried in DFT. The record gives one that runs downhill from the gas if there is one, and otherwise the lowest, preferring those without side reactions. Each saddle has a negative curvature in DFT, and was followed down on both sides. A lower path, or another reaction altogether, may exist. Any barrier between the gas and the path's start wasn't searched for in DFT.", "zero_point_terms": "They are harmonic, from the vibrations of 10 atoms at and around the reacting bonds, with all the others held. Each is for r²SCAN+rVV10's own states, and needn't suit a method whose value is between others.", "warnings": "The optimiser's points go through the program's interface for dynamics, which can warn of a trajectory's energy whenever the search jumps to an unrelated structure. A real change of electronic state at a given structure shows against its single point, and is then listed as a doubt."}, "known_errors": ["This sort of step missed our check against measurements. Against 4 measured apparent activation energies, of silanes with silica's OH and of water with Al–CH₃, with zero-point terms added, r²SCAN+rVV10 was off by 0.27 eV on average (31% of their mean size), and too low in 2. On the same structures the error was 0.26 eV (30%) in HSE06-D3(BJ), 0.28 eV (33%) in rev-vdW-DF2, 0.48 eV (56%) in RPBE. Of 5 differences over 0.3 eV between those cases, r²SCAN+rVV10 had the right sign in 3, and was off by 0.45 eV (55%) on average. One reference was measured in supercritical CO₂, and one is our slope through two measured rates. No barrier of a metal precursor, or on a nitride, was checked. As a rough test of energies, one molecule's ligand exchanges in r²SCAN+rVV10 released this share of a whole cycle's measured heat, which includes the film's condensation: 72% for Al₂O₃.", "In 97 random steps of this kind, searched with one potential, a second search with twice the tries found a path more than 0.1 eV lower, or one with no barrier, in 16, where barriers averaged 0.9 eV. Three slower ones hadn't ended, and neither search can find a mechanism that wasn't among its routes.", "On our structures, mostly of non-metals, VASP's single points repeated 133 of r²SCAN+rVV10's barriers to 0.008 eV on average (1% of their mean size), and 159 reaction energies to 0.012 eV (1%). A finer k-mesh moved such values by under 0.01 eV on average (under 1%), and by 0.17 eV at most.", "Energies are electronic ones, extrapolated to no smearing, with no zero-point, thermal or entropy terms and no spin–orbit coupling. They hold for this slab and coverage, and the slab's size wasn't varied for this case."], "doubts": ["Some of these results are doubtful; see the notes after them."], "reacting_bonds": {"site_and_mechanism": "at the grafted Ti, with the molecule's hydrogen going straight to the Br", "bonds_to_form": ["H131–Br129", "Ti126–O130"], "bonds_to_break": ["O130–H131"], "bonds_free_to_break_or_stay": ["Ti126–Br129"]}, "outcome": "Three saddles were found on the path. The path's largest rise is from the adsorbed complex to the products apart.", "values": [{"quantity": "barrier, for a part of the step", "definition": "The energy of saddle 3 less that of the adsorbed complex. It's the path's largest rise from a minimum to a later saddle. The path itself starts 0.19 eV above the latter, and no barrier between those two was calculated. In RPBE and ωB97M-V, another of the path's saddles or minima gives a larger value, which is the one given.", "eV": {"r²SCAN+rVV10": 0.63, "HSE06-D3(BJ)": 0.57, "rev-vdW-DF2": 0.46, "RPBE": 0.22, "ωB97M-V": 0.75}, "agreement": "The slab's 4 methods with dispersion span 0.29 eV, or 46% of r²SCAN+rVV10's value.", "zero_point_term_to_add_eV": {"r²SCAN+rVV10": -0.14}}, {"quantity": "saddle's energy from the gas, for a part of the step", "definition": "The energy of saddle 3 less that of the reactants apart. It's negative where the saddle lies below the gas's level. In ωB97M-V, another of the path's saddles or minima gives a larger value, which is the one given.", "eV": {"r²SCAN+rVV10": -0.24, "HSE06-D3(BJ)": -0.19, "rev-vdW-DF2": -0.17, "RPBE": 0.26, "ωB97M-V": -0.15}, "agreement": "The slab's 4 methods with dispersion agree on the sign, and span 0.09 eV, or 38% of r²SCAN+rVV10's value. RPBE, without dispersion, has the opposite sign to r²SCAN+rVV10.", "zero_point_term_to_add_eV": {"r²SCAN+rVV10": -0.05}}, {"quantity": "reverse barrier, for a part of the step, out of an earlier well", "definition": "The energy of saddle 1 less that of intermediate 3. It's the largest such rise on the way back from the path's end. Intermediate 3 comes before the step's own change is complete, and from the path's end back to it the largest rise is only 0.09 eV in r²SCAN+rVV10.", "eV": {"r²SCAN+rVV10": 0.22, "HSE06-D3(BJ)": 0.24, "rev-vdW-DF2": 0.21, "RPBE": 0.11}, "agreement": "The slab's 3 methods with dispersion span 0.03 eV, or 14% of r²SCAN+rVV10's value.", "zero_point_term_to_add_eV": {"r²SCAN+rVV10": 0.05}}, {"quantity": "largest rise", "definition": "Each method's own largest rise from one state to a later one, between the reactants and the products, among the states that it calculated. In r²SCAN+rVV10 it's from the adsorbed complex to the products apart.", "eV": {"r²SCAN+rVV10": 0.97, "HSE06-D3(BJ)": 0.97, "rev-vdW-DF2": 0.75, "RPBE": 0.51, "ωB97M-V": 0.93}, "agreement": "The slab's 4 methods with dispersion span 0.22 eV, or 23% of r²SCAN+rVV10's value.", "zero_point_term_to_add_eV": {"r²SCAN+rVV10": -0.17}}, {"quantity": "adsorption energy", "definition": "The energy of the adsorbed complex less that of the reactants apart. It's negative where the gas binds, before it reacts. Only places near the reacting sites were searched.", "eV": {"r²SCAN+rVV10": -0.87, "HSE06-D3(BJ)": -0.76, "rev-vdW-DF2": -0.62, "RPBE": 0.14, "ωB97M-V": -0.9}, "agreement": "The slab's 4 methods with dispersion agree on the sign, and span 0.28 eV, or 32% of r²SCAN+rVV10's value. RPBE, without dispersion, has the opposite sign to r²SCAN+rVV10.", "zero_point_term_to_add_eV": {"r²SCAN+rVV10": 0.1}}, {"quantity": "reaction energy", "definition": "The energy of the products apart less that of the reactants apart. It's negative where the step releases energy. The surface after was relaxed from this path's end, and may not be in its lowest form.", "eV": {"r²SCAN+rVV10": 0.1, "HSE06-D3(BJ)": 0.21, "rev-vdW-DF2": 0.12, "RPBE": 0.21, "ωB97M-V": 0.03}, "agreement": "The slab's 4 methods with dispersion agree on the sign, and span 0.18 eV. RPBE, without dispersion, has the same sign as r²SCAN+rVV10.", "zero_point_term_to_add_eV": {"r²SCAN+rVV10": -0.07}}, {"quantity": "reaction energy to the lowest product found", "definition": "The same equation's energy, to the lowest product of a separate search over sites and conformers, which a learned potential proposed and DFT relaxed. No path to that product was calculated. This case's series take this value. Its route or site, before it relaxed: with the Ti set on three O of the face's, in a search over the places beside its anchor. In it O115 is bonded to H131 and Ti103; O116 is bonded to H121, Ti105 and Ti106; Ti126 is bonded to O123, O109, O130, Br129 and Br128; O130 is bonded to H132, Ti100 and Ti126; H131 is bonded to O115.", "eV": {"r²SCAN+rVV10": -0.18, "HSE06-D3(BJ)": -0.01, "rev-vdW-DF2": -0.09, "RPBE": 0.2, "ωB97M-V": -0.24}, "agreement": "The slab's 4 methods with dispersion agree on the sign, and span 0.23 eV, or 128% of r²SCAN+rVV10's value. RPBE, without dispersion, has the opposite sign to r²SCAN+rVV10."}, {"quantity": "reaction energy before anything leaves", "definition": "The energy of the path's end less that of the reactants apart.", "eV": {"r²SCAN+rVV10": -0.32, "HSE06-D3(BJ)": -0.24, "rev-vdW-DF2": -0.21, "RPBE": 0.51, "ωB97M-V": -0.33}, "agreement": "The slab's 4 methods with dispersion agree on the sign, and span 0.12 eV, or 38% of r²SCAN+rVV10's value. RPBE, without dispersion, has the opposite sign to r²SCAN+rVV10.", "zero_point_term_to_add_eV": {"r²SCAN+rVV10": -0.02}}, {"quantity": "desorption energy of what leaves", "definition": "The energy of the products apart less that of the path's end. It includes the surface's relaxation afterwards, and no barrier to it was searched for.", "eV": {"r²SCAN+rVV10": 0.42, "HSE06-D3(BJ)": 0.45, "rev-vdW-DF2": 0.33, "RPBE": -0.3, "ωB97M-V": 0.36}, "agreement": "The slab's 4 methods with dispersion agree on the sign, and span 0.12 eV, or 29% of r²SCAN+rVV10's value. RPBE, without dispersion, has the opposite sign to r²SCAN+rVV10.", "zero_point_term_to_add_eV": {"r²SCAN+rVV10": -0.05}}], "notes": ["Where two minima follow each other on the path, the saddle between them wasn't located. They can differ in conformation or in bonding.", "No rate is given, since the barrier or the vibrations that were calculated don't support one."], "states": {"about": "All of these are r²SCAN+rVV10's, unless a key names another method. An atom's number is its place in the cell, and a bonded neighbour is any atom within about 1.3 times the sum of the covalent radii, which at a saddle can be a mere contact. Energies count from the surface before the step, with any arriving gas far away. An imaginary wavenumber is from DFT's curvature along a direction that the optimiser's model gave, so its size is a lower limit. Stiff vibrations are the harmonic ones above 1300 cm⁻¹, of the atoms around the reacting bonds alone. A slab's gap and edges are those of the whole thin slab at its k-points, surface states and underside included, so they aren't the material's own. Those points omit Γ, so they can overstate even the slab's gap, and serve only to compare states. Where a molecule has no bound empty level, its LUMO is a state of its box. The dipole is the whole cell's, and is positive where its positive end is on top.", "in_order": [{"state": "the surface before the step", "is": "a minimum", "lengths_Å": {"Ti126–Br129": 2.49}, "stiff_vibrations_per_cm": [3715], "bonded_neighbours_Å": {"Ti126": "O123 1.80, O116 2.09, Br127 2.36, Br128 2.38, Br129 2.49", "Br129": "Ti126 2.49"}, "bader_charges_e": {"Ti126": 2.07, "Br129": -0.58}, "gap_eV": {"r²SCAN+rVV10": 2.02, "HSE06-D3(BJ)": 2.87}, "band_edges_from_the_vacuum_eV": {"r²SCAN+rVV10": {"highest_filled": -7.39, "lowest_empty": -5.36}, "HSE06-D3(BJ)": {"highest_filled": -7.88, "lowest_empty": -5.01}}, "dipole_e_Å": -0.32}, {"state": "the arriving gas", "is": "a molecule of H₂O", "lengths_Å": {"O130–H131": 0.96}, "stiff_vibrations_per_cm": [1642, 3811, 3913], "bonded_neighbours_Å": {"O130": "H131 0.96, H132 0.96", "H131": "O130 0.96"}, "bader_charges_e": {"O130": -1.13, "H131": 0.57}, "homo_lumo_gap_eV": {"r²SCAN+rVV10": 7.22, "HSE06-D3(BJ)": 7.97}}, {"state": "the adsorbed complex", "is": "a minimum off the path, the lowest that was found with the gas whole, which may lie at another site", "energy_eV": -0.87, "lengths_Å": {"O130–H131": 0.97, "O130–Ti100": 2.17, "H131–Ti100": 2.69}, "stiff_vibrations_per_cm": [1594, 3618, 3818, 3829], "bonded_neighbours_Å": {"Ti100": "O109 1.81, O94 1.91, O91 1.92, O113 1.93, O83 1.95, O130 2.17", "O130": "H132 0.96, H131 0.97, Ti100 2.17", "H131": "O130 0.97"}, "bader_charges_e": {"Ti100": 2.37, "O130": -1.19, "H131": 0.63, "sum over the atoms from the gas": 0.05}, "gap_eV": {"r²SCAN+rVV10": 2.44, "HSE06-D3(BJ)": 3.34}, "dipole_e_Å": 0.08, "other_bonds_since_the_reactants": "Ti100–O130, Ti105–O123 and Ti106–Br128 formed"}, {"state": "the path's start", "is": "a minimum", "energy_eV": -0.68, "lengths_Å": {"H131–Br129": 3.97, "Ti126–O130": 3.86, "O130–H131": 0.96, "Ti126–Br129": 2.46}}, {"state": "saddle 1", "is": "a saddle", "energy_eV": -0.3, "lengths_Å": {"H131–Br129": 3.38, "Ti126–O130": 2.84, "O130–H131": 0.96, "Ti126–Br129": 2.49}, "angles_deg": {"O130–H131–Br129": 76, "Ti126–Br129–H131": 66, "H131–O130–Ti126": 110, "Br129–Ti126–O130": 76}, "imaginary_wavenumber_per_cm": 110, "stiff_vibrations_per_cm": [1630, 3457, 3561, 3851], "bonded_neighbours_Å": {"Ti126": "O123 1.82, O116 2.09, Br128 2.39, Br127 2.42, Br129 2.49", "Br129": "Ti126 2.49", "O130": "H131 0.96, H132 0.98", "H131": "O130 0.96"}, "bader_charges_e": {"Ti126": 2.08, "Br129": -0.58, "O130": -1.22, "H131": 0.59}, "gap_eV": {"r²SCAN+rVV10": 1.72, "HSE06-D3(BJ)": 2.56}, "dipole_e_Å": -0.25}, {"state": "intermediate 1", "is": "a minimum", "energy_eV": -0.5, "lengths_Å": {"H131–Br129": 3.4, "Ti126–O130": 2.18, "O130–H131": 0.97, "Ti126–Br129": 2.52}}, {"state": "intermediate 2", "is": "a minimum", "energy_eV": -0.45, "lengths_Å": {"H131–Br129": 2.46, "Ti126–O130": 2.13, "O130–H131": 0.97, "Ti126–Br129": 2.6}}, {"state": "saddle 2", "is": "a saddle", "energy_eV": -0.33, "lengths_Å": {"H131–Br129": 2.2, "Ti126–O130": 2.08, "O130–H131": 0.99, "Ti126–Br129": 3.24}, "angles_deg": {"O130–H131–Br129": 138, "Ti126–Br129–H131": 51, "H131–O130–Ti126": 106, "Br129–Ti126–O130": 65}, "imaginary_wavenumber_per_cm": 37, "stiff_vibrations_per_cm": [1583, 2515, 3052, 3266], "bonded_neighbours_Å": {"Ti126": "O123 1.78, O116 2.05, O130 2.08, Br128 2.34, Br127 2.46", "Br129": "none", "O130": "H131 0.99, H132 1.00, Ti126 2.08", "H131": "O130 0.99"}, "bader_charges_e": {"Ti126": 2.15, "Br129": -0.64, "O130": -1.25, "H131": 0.62}, "gap_eV": {"r²SCAN+rVV10": 1.25, "HSE06-D3(BJ)": 2.03}, "dipole_e_Å": -0.67}, {"state": "intermediate 3", "is": "a minimum", "energy_eV": -0.53, "lengths_Å": {"H131–Br129": 2.07, "Ti126–O130": 2.04, "O130–H131": 1.02, "Ti126–Br129": 4.12}, "stiff_vibrations_per_cm": [1640, 2091, 2755, 3041], "bonded_neighbours_Å": {"Ti126": "O123 1.78, O116 1.98, O130 2.04, Br128 2.35, Br127 2.46", "Br129": "none", "O130": "H132 1.00, H131 1.02, Ti126 2.04", "H131": "O130 1.02"}, "bader_charges_e": {"Ti126": 2.16, "Br129": -0.64, "O130": -1.24, "H131": 0.6}, "gap_eV": {"r²SCAN+rVV10": 1.1, "HSE06-D3(BJ)": 1.91}, "dipole_e_Å": -0.6}, {"state": "intermediate 4", "is": "a minimum", "energy_eV": -0.32, "lengths_Å": {"H131–Br129": 1.49, "Ti126–O130": 1.82, "O130–H131": 1.63, "Ti126–Br129": 4.14}}, {"state": "saddle 3", "is": "a saddle", "energy_eV": -0.24, "lengths_Å": {"H131–Br129": 1.42, "Ti126–O130": 1.77, "O130–H131": 2.86, "Ti126–Br129": 4.68}, "angles_deg": {"O130–H131–Br129": 117, "Ti126–Br129–H131": 63, "H131–O130–Ti126": 130, "Br129–Ti126–O130": 48}, "imaginary_wavenumber_per_cm": 115, "stiff_vibrations_per_cm": [2604, 3259, 3608], "bonded_neighbours_Å": {"Ti126": "O130 1.77, O123 1.84, O116 2.09, Br128 2.40, Br127 2.47", "Br129": "H131 1.42", "O130": "H132 0.99, Ti126 1.77", "H131": "Br129 1.42"}, "bader_charges_e": {"Ti126": 2.17, "Br129": -0.12, "O130": -1.14, "H131": 0.16}, "gap_eV": {"r²SCAN+rVV10": 2.12, "HSE06-D3(BJ)": 2.99}, "dipole_e_Å": -0.33}, {"state": "the path's end", "is": "a minimum", "energy_eV": -0.32, "lengths_Å": {"H131–Br129": 1.45, "Ti126–O130": 1.77, "O130–H131": 3.86, "Ti126–Br129": 4.8}, "stiff_vibrations_per_cm": [2259, 3390, 3624], "bonded_neighbours_Å": {"Ti126": "O130 1.77, O123 1.84, O116 2.01, Br128 2.41, Br127 2.50", "Br129": "H131 1.45", "O130": "H132 0.98, Ti126 1.77", "H131": "Br129 1.45"}, "bader_charges_e": {"Ti126": 2.18, "Br129": -0.22, "O130": -1.13, "H131": 0.23}, "gap_eV": {"r²SCAN+rVV10": 2.25, "HSE06-D3(BJ)": 3.12}, "dipole_e_Å": -0.3, "other_bonds_since_the_reactants": "Ti106–Br127 formed"}, {"state": "the surface after the step", "is": "a minimum", "lengths_Å": {"Ti126–O130": 1.77}, "stiff_vibrations_per_cm": [3337, 3786], "bonded_neighbours_Å": {"Ti126": "O130 1.77, O123 1.84, O116 2.11, Br128 2.40, Br127 2.46", "O130": "H132 0.98, Ti126 1.77"}, "bader_charges_e": {"Ti126": 2.17, "O130": -1.13}, "gap_eV": {"r²SCAN+rVV10": 2.13, "HSE06-D3(BJ)": 3.02}, "band_edges_from_the_vacuum_eV": {"r²SCAN+rVV10": {"highest_filled": -7.56, "lowest_empty": -5.42}, "HSE06-D3(BJ)": {"highest_filled": -8.09, "lowest_empty": -5.07}}, "dipole_e_Å": -0.36}, {"state": "the leaving gas", "is": "a molecule of HBr", "lengths_Å": {"H131–Br129": 1.42}, "stiff_vibrations_per_cm": [2637], "bonded_neighbours_Å": {"Br129": "H131 1.42", "H131": "Br129 1.42"}, "bader_charges_e": {"Br129": -0.13, "H131": 0.13}, "homo_lumo_gap_eV": {"r²SCAN+rVV10": 6.8, "HSE06-D3(BJ)": 7.32}}]}, "structures": {"about": "Positions in Å of the reacting groups and the atoms that hold them, with the vacuum along +z. The slab is periodic in its plane, so two bonded atoms may be printed a cell apart. The minima and saddles are r²SCAN+rVV10's.", "the path's start": "O116 11.52 5.23 17.25; O123 11.21 2.81 16.59; Ti126 11.05 3.46 18.26; Br127 13.11 3.33 19.45; Br128 10.02 1.49 19.12; Br129 9.54 4.96 19.51; O130 13.23 6.63 18.56; H131 13.19 6.52 19.52; H132 14.01 6.12 18.27", "saddle 1": "O116 11.20 5.20 17.20; O123 11.52 2.81 16.61; Ti126 11.26 3.43 18.31; Br127 13.10 2.39 19.48; Br128 9.70 1.68 18.77; Br129 10.02 4.90 19.88; O130 13.09 5.52 18.88; H131 13.35 5.49 19.81; H132 13.90 5.38 18.35", "saddle 2": "O116 11.19 5.25 17.20; O123 11.46 2.81 16.66; Ti126 11.59 3.55 18.27; Br127 12.90 1.67 19.17; Br128 9.57 2.96 19.29; Br129 10.97 6.27 19.91; O130 13.26 4.65 18.83; H131 12.91 5.47 19.26; H132 13.97 4.89 18.16", "saddle 3": "O116 11.21 5.47 17.33; O123 11.36 3.12 16.38; Ti126 11.68 3.59 18.13; Br127 12.38 1.30 18.73; Br128 9.79 3.84 19.60; Br129 12.73 8.05 19.09; O130 13.17 4.37 18.69; H131 13.81 7.14 18.97; H132 13.89 4.73 18.13", "the path's end": "O116 11.22 5.62 17.40; O123 11.33 3.41 16.21; Ti126 11.59 3.74 18.01; Br127 12.08 1.30 18.30; Br128 9.72 3.85 19.52; Br129 12.98 8.28 18.68; O130 13.14 4.28 18.67; H131 13.87 7.91 17.61; H132 13.87 4.74 18.20"}, "notes_on_the_results": {"doubts": ["O130–H131 parted between intermediate 3 and intermediate 4, where no saddle was located, so the saddles given are those of other parts of the step.", "At saddle 3 none of the step's own bonds is clearly forming or breaking: each is either well beyond a bond's length or little changed by the unstable mode, in which H131 moves most. So it's either a very loose saddle or that of another motion on the way, such as a group's turning. Values that rest on it are this path's, and a better path may lie lower.", "In the adsorbed complex, from which the barrier counts, the gas is bonded to Ti100 and not to the reacting site. It binds there by 0.87 eV in r²SCAN+rVV10, so much of that value may be its release, and not the reaction's own barrier."]}, "run_times": ["search for the lowest product with the learned potential PET-MAD and D3(BJ), 2 runs (131 to 132 atoms): 461 to 718 s each on 16 vCPUs (AMD EPYC).", "first guesses at the step's saddles with the learned potential PET-MAD and D3(BJ), 2 runs (131 to 132 atoms): 600 to 700 s each on 16 vCPUs (AMD EPYC).", "relaxations with a learned potential, and not DFT, 3 runs (129 to 132 atoms): 36 to 38 s each on one shared H100.", "checks of the proposed structures with the learned potential PET-MAD and D3(BJ), 3 runs (131 to 132 atoms): 49 to 971 s each on 8 vCPUs (AMD EPYC, Intel Xeon).", "r²SCAN+rVV10 relaxation in our DFT code, with the learned potential PET-MAD choosing the steps, 17 runs (126 to 132 atoms): 74 to 539 s each on 16 vCPUs (AMD EPYC, Intel Xeon).", "r²SCAN+rVV10 single point in our DFT code, with a search for lower electronic states, 26 runs (126 to 132 atoms): 214 to 1,116 s each on 16 vCPUs (AMD EPYC, AMD EPYC 9755, Intel Xeon, Intel Xeon 6975P-C, Intel Xeon Platinum 8259CL).", "r²SCAN+rVV10 relaxation of a molecule in our DFT code, with the learned potential PET-MAD choosing the steps, 3 runs (2 to 5 atoms): 12 to 28 s each on 8 vCPUs (AMD EPYC, Intel Xeon).", "r²SCAN+rVV10 single point of a molecule in our DFT code, with a search for lower electronic states, 3 runs (2 to 5 atoms): 15 to 44 s each on 8 vCPUs (AMD EPYC, AMD EPYC 9755).", "relaxations with the learned potential PET-MAD and D3(BJ), 2 runs (129 to 130 atoms): 148 to 171 s each on 16 vCPUs (AMD EPYC).", "search for the step's paths with the learned potential PET-MAD and D3(BJ) (132 atoms): 10,999 s on 16 vCPUs (AMD EPYC).", "searches for saddles and their ends with a learned potential, and not DFT, 3 runs (132 atoms): 35 to 785 s each on one shared H100.", "turning groups about their bonds, with no energies: 2 s on 4 vCPUs (AMD EPYC).", "r²SCAN+rVV10 search for saddles and their ends in our DFT code, with the learned potential PET-MAD choosing the steps (132 atoms): 7,287 s on 16 vCPUs (AMD EPYC).", "rev-vdW-DF2 single point in our DFT code, with a search for lower electronic states, 3 runs (129 to 132 atoms): 178 to 486 s each on 16 vCPUs (Intel Xeon, Intel Xeon 6975P-C).", "RPBE single point in our DFT code, with a search for lower electronic states, 3 runs (129 to 132 atoms): 111 to 434 s each on 16 vCPUs (AMD EPYC, Intel Xeon, Intel Xeon 6975P-C).", "HSE06-D3(BJ) single point in our DFT code, with a search for lower electronic states, 3 runs (129 to 132 atoms): 35 to 56 s each on one H100.", "ωB97M-V single point in our DFT code, with a search for lower electronic states, 2 runs (129 to 130 atoms): 106 to 107 s each on one H100.", "rev-vdW-DF2 single point of a molecule in our DFT code, with a search for lower electronic states, 2 runs (2 to 3 atoms): 11 to 17 s each on 8 vCPUs (AMD EPYC, Intel Xeon).", "RPBE single point of a molecule in our DFT code, with a search for lower electronic states, 2 runs (2 to 3 atoms): 6 s each on 8 vCPUs (AMD EPYC, AMD EPYC 9755).", "HSE06-D3(BJ) single point of a molecule in our DFT code, with a search for lower electronic states, 2 runs (2 to 3 atoms): 12 to 20 s each on 8 vCPUs (AMD EPYC, Intel Xeon).", "ωB97M-V single point of a molecule in our DFT code, with a search for lower electronic states, 2 runs (2 to 3 atoms): 34 to 48 s each on 8 vCPUs (AMD EPYC, AMD EPYC 9755).", "rev-vdW-DF2 single points on 6 structures in our DFT code, with a search for lower electronic states (132 atoms): 1,575 s on 16 vCPUs (Intel Xeon).", "RPBE single points on 6 structures in our DFT code, with a search for lower electronic states (132 atoms): 1,638 s on 16 vCPUs (Intel Xeon).", "HSE06-D3(BJ) single points on 6 structures in our DFT code, with a search for lower electronic states (132 atoms): 235 s on one H100.", "ωB97M-V single points on 6 structures in our DFT code, with a search for lower electronic states (132 atoms): 653 s on one H100.", "r²SCAN+rVV10 force constants by finite differences in our DFT code, 8 runs (129 to 132 atoms): 1,289 to 2,837 s each on 16 vCPUs (AMD EPYC, AMD EPYC 9755, Intel Xeon, Intel Xeon 6975P-C, Intel Xeon Platinum 8488C).", "r²SCAN+rVV10 force constants by finite differences in our DFT code, 2 runs (2 to 3 atoms): 35 to 37 s each on 8 vCPUs (AMD EPYC, Intel Xeon)."]}